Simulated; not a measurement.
{"what": "the S 2p, Si 2p and O 1s XPS lines at a defect", "defect": "a dangling bond on Si, backed by two Ge and one O", "passivant": "S", "place": "0.4 Å into the Si₀.₇₅Ge₀.₂₅ from interface 4, the lower (001) face of Si₀.₇₅Ge₀.₂₅ under SiO₂", "stack": "HfO₂/SiO₂ on Si₀.₇₅Ge₀.₂₅(001)", "series": ["XPS lines: one dangling bond's passivants (at H114, a dangling bond on Si, backed by two Ge and one O) in a stack of HfO₂/SiO₂ on Si₀.₇₅Ge₀.₂₅(001), by the passivant", "XPS lines: S on the dangling bonds in a stack of HfO₂/SiO₂ on Si₀.₇₅Ge₀.₂₅(001)"], "model": "The clean cell has 289 atoms and is 10.9 × 10.9 Å in the plane. It repeats 16 Å of Si₀.₇₅Ge₀.₂₅, 6 Å of amorphous SiO₂, 10 Å of amorphous HfO₂ and 6 Å of amorphous SiO₂, with no vacuum. The cell is a periodic stack of 16 Å of Si₀.₇₅Ge₀.₂₅(001), at Si's r²SCAN lattice in the plane, and 10 Å of amorphous HfO₂, of about 9.5 g/cm³, with 6 Å of amorphous SiO₂ between them on each side. The alloy is ordered, and its outermost plane on each face is all Si. The channel's two faces have 24 Si–O and 4 Si–H bonds, and 2 Si–Si between their own atoms. The film has just enough oxygen to close every shell. The learned potentials NEP89 and PET-MAD melted the film and cooled it over about 160 ps, with restraints that kept the faces' chosen bonds, the layers and a small dipole, and kept it from crystallising. It was chosen from several such quenches for a clean gap and a weak field in the channel, in r²SCAN, as HfO₂/SiO₂ on Si(001), whose elements were then changed. r²SCAN made and undid 12 defects in it, to let it settle, and relaxed its atoms and its period. A real interface has many local structures, and this is only one model.", "method": "XPS binding energies by ΔSCF in VASP 6.6.1, with plane waves to 420 eV and PAW potentials, in the screened hybrid HSE06, the meta-GGA r²SCAN and the GGA PBEsol, each self-consistent. A binding energy is the total energy with one core electron taken from one atom, less the ground state's, with the atoms held. The valence electrons relax about the hole. The hole is spherical and has no spin, and the other core electrons are frozen, so there are no multiplets, spin–orbit splittings, satellites or widths. The structures were relaxed beforehand in our DFT code's HSE06. The runs have the one k-point (¼, ¼, ¼). The electron leaves the cell, and the hole's periodic images are removed by this study's own solution of Komsa and Pasquarello's model, with the layers' calculated optical permittivities. That leaves a lone hole at its nearest interface, with the thick layer on each side going on for ever, and with any layer of under 8.5 Å between them as it is. No layer has free carriers. The defect has the lowest form that a search found near its site, from starts that were built by rule or proposed by learned potentials. It's named as it was built, and its bonds show what it became. Only a few of the added and near atoms have a hole. Most near ones were picked for a bond to an added atom or for the largest change of their potential in our DFT code, so they aren't typical. Each charge has the spin that a search for lower electronic states found in our DFT code, and keeps it with the hole. Of the charges that stayed at the defect, those given are up to three that HSE06 has lowest as the Fermi level crosses the gap of Si₀.₇₅Ge₀.₂₅, with the one at its top, and the neutral one of a bare O vacancy. None under −4 was tried, and those over +4 only for some impurities and added protons. The defect's own images are removed by that model too, with static permittivities, and its cell is lined up with the clean stack at the far atoms. The PAW files are Ge_d_GW, H, Hf_sv_GW, O, S_GW and Si_GW. VASP's warning from BRMIX comes once, as a charged cell's run starts from neutral atoms' densities, and is harmless there. Where mixing didn't settle, a run went on by direct minimisation, and any error from FEXCP is that first try's.", "known_errors": "Against measurements, this study's HSE06 values (r²SCAN's at metals) were off on average by 0.32 eV (28.4%) in 55 shifts of atoms at interfaces or defects (with the right sign in 50 of the 51 of 0.3 eV or more), 0.33 eV (12.1%) in 16 shifts between layers (with the right sign in 16 of the 16 of 0.3 eV or more) and 0.42 eV (42% of a typical shift of 1 eV) in 38 lines counted from another element's or from a metal's Fermi level. Our marks are 25% with nine right signs in ten for each of the first two groups, and 0.5 eV for the third. By those, the first misses. Without GeO₂'s values, whose miss led us to change Ge's PAW file, the first group was 0.29 eV (26.6%) off, and the first misses. 49 more measured values have no calculated one. A measured peak's assignment to a bonding is itself often inferred, and some were measured on another shell, as Ga's and Ge's 3d. Of the shifts in the first two groups, Si's 36 were 0.20 eV (10.8%) off; O's 12 were 0.50 eV (32.1%) off. As a test of the frozen core, HSE06's shifts between gas molecules were set against all-electron ΔSCF in PySCF: S 2p was, on average over 2 shifts, 0.52 eV (7%) too large; Si 2p was, on average over 5 shifts, 0.26 eV (12%) too large; O 1s was, on average over 15 shifts, 0.02 eV (1%) off. In r²SCAN, a cell of twice the area moved six shifts in three clean stacks by up to 0.04 eV (4% of a shift of 1 eV), and a 4 × 4 mesh of k-points by up to 0.01. A shift between two layers includes this model's interface dipole. Its error can only be judged from the band offsets, which have the functional's own error too. In our DFT code's HSE06 its barrier for holes from amorphous HfO₂ into amorphous SiO₂, as a mean over its interfaces, is 0.54 eV (53%) under the median of 2 laboratories' measurements. Over this study's defects the size checks average 0.02, 0.03 and 0.07 eV at charges 0, ±1 and ±2 (about 9, 3 and 6% of the initial-state changes), though far-reaching forms have none. At ±3 and ±4, where few have one, the correction for the defect's images averages 0.4 eV (25%). No higher charge has one, so those are the least sure. ", "notes": ["In HSE06, r²SCAN and PBEsol the hole on S290 in charge 0 moves the unpaired electrons among the defect's atoms, which is counted in its screening, though sudden photoemission need not do that.", "In HSE06, r²SCAN and PBEsol the hole on Si4 in charge 0 moves the unpaired electrons among the defect's atoms, which is counted in its screening, though sudden photoemission need not do that.", "An unpaired electron splits the lines of the atoms that it lies on, and the values are of the mean.", "A hole and its periodic images can pull an empty level under the filled ones, and the lowest state then has electrons in that level, which sudden photoemission need not put there. Where that happened or was likely, or the run didn't settle, the value is instead that of the state which direct minimisation reaches from the ground state's orbitals, with no empty bands, of which VASP warns. That is so in r²SCAN and PBEsol for O212 in the clean stack, O247 in the clean stack and O142 in the clean stack."], "conventions": "A shift is positive where the binding energy is higher, and counts from a layer's mean line in the clean stack: Si 2p from that of the Si₀.₇₅Ge₀.₂₅ and O 1s from that of the amorphous SiO₂ between interfaces 1 and 2. A mean line is that of the layer's regular inner atoms, with their mean initial state and the mean screening of up to three of them. A shift's initial-state part is that of the core's Kohn–Sham level in the ground state, and its final-state part is the rest, which comes from how the hole is screened. Each binding energy is calculated as a difference from the same line in a gas, and put on an absolute scale by the measured S 2p₃/₂ at 170.2 eV in H₂S (as given in Jolly, Lawrence Berkeley Laboratory report LBL-2565, 1974), Si 2p at 107.3 eV in SiH₄ (as given in Ozaki, arXiv:1607.05544, 2016) and O 1s at 539.9 eV in H₂O (as given in Huang, J. Chem. Theory Comput., 20, 7990, 2024). A shift uses no measured value. The valence edge of Si₀.₇₅Ge₀.₂₅ is its bulk's, at the layer's middle in the clean stack, in each functional's own bands, and a crystal's includes spin–orbit coupling. Its distance from this cell's last filled level is our DFT code's, with r²SCAN's for PBEsol. A measurement from the Fermi level is higher by that level's height over the edge. An IAO charge is an atom's charge in our DFT code's intrinsic atomic orbitals, in HSE06, without the hole. Atoms keep their numbers in the clean stack. A depth counts from the plane that divides two layers, which an interface's own atoms can lie on either side of. Interface 1 is the upper (001) face of Si₀.₇₅Ge₀.₂₅ under SiO₂. Interface 2 is the first interface of SiO₂ with HfO₂. Interface 3 is the second interface of SiO₂ with HfO₂. Interface 4 is the lower (001) face of Si₀.₇₅Ge₀.₂₅ under SiO₂. Added atoms follow the last. A change is an atom's binding energy with the defect, less its own in the clean stack. Places in Å count from the defect's centre, with z across the layers.", "mean_lines_of_the_clean_stack": [{"line": "Si 2p", "layer": "Si₀.₇₅Ge₀.₂₅", "inner_atoms": 48, "of_which_a_hole_counts_in_the_mean": 1, "shift_eV": "the zero", "Si 2p binding energy from the valence edge of Si₀.₇₅Ge₀.₂₅, eV": {"HSE06": 99.41, "r²SCAN": 99.54, "PBEsol": 99.83}, "standard_deviation_of_their_initial_state_shifts_in_PBEsol_eV": 0.08, "slope_of_the_layer's_initial_state_shifts_along_z_in_PBEsol_eV_per_nm": 0.04, "part of the line that is screening by the other layers, in the continuum model, eV": 0.02}, {"line": "Si 2p", "layer": "amorphous SiO₂ between interfaces 1 and 2", "inner_atoms": 9, "of_which_a_hole_counts_in_the_mean": 3, "shift_eV": {"HSE06": 3.74, "r²SCAN": 3.82, "PBEsol": 3.44}, "Si 2p binding energy from the valence edge of Si₀.₇₅Ge₀.₂₅, eV": {"HSE06": 103.14, "r²SCAN": 103.36, "PBEsol": 103.27}, "standard_deviation_of_their_initial_state_shifts_in_PBEsol_eV": 0.21, "slope_of_the_layer's_initial_state_shifts_along_z_in_PBEsol_eV_per_nm": -0.34, "part of the line that is screening by the other layers, in the continuum model, eV": -0.55}, {"line": "O 1s", "layer": "amorphous SiO₂ between interfaces 1 and 2", "inner_atoms": 14, "of_which_a_hole_counts_in_the_mean": 3, "shift_eV": "the zero", "O 1s binding energy from the valence edge of Si₀.₇₅Ge₀.₂₅, eV": {"HSE06": 532.23, "r²SCAN": 532.53, "PBEsol": 532.67}, "standard_deviation_of_their_initial_state_shifts_in_PBEsol_eV": 0.16, "slope_of_the_layer's_initial_state_shifts_along_z_in_PBEsol_eV_per_nm": -0.34, "part of the line that is screening by the other layers, in the continuum model, eV": -0.55}, {"line": "O 1s", "layer": "amorphous HfO₂", "inner_atoms": 27, "of_which_a_hole_counts_in_the_mean": 3, "shift_eV": {"HSE06": -1.34, "r²SCAN": -1.39, "PBEsol": -1.31}, "O 1s binding energy from the valence edge of Si₀.₇₅Ge₀.₂₅, eV": {"HSE06": 530.89, "r²SCAN": 531.14, "PBEsol": 531.36}, "standard_deviation_of_their_initial_state_shifts_in_PBEsol_eV": 0.23, "slope_of_the_layer's_initial_state_shifts_along_z_in_PBEsol_eV_per_nm": 0.02, "part of the line that is screening by the other layers, in the continuum model, eV": 0.01}, {"line": "Si 2p", "layer": "amorphous SiO₂ between interfaces 3 and 4", "inner_atoms": 8, "of_which_a_hole_counts_in_the_mean": 3, "shift_eV": {"HSE06": 3.93, "r²SCAN": 4.02, "PBEsol": 3.61}, "Si 2p binding energy from the valence edge of Si₀.₇₅Ge₀.₂₅, eV": {"HSE06": 103.34, "r²SCAN": 103.55, "PBEsol": 103.44}, "standard_deviation_of_their_initial_state_shifts_in_PBEsol_eV": 0.53, "slope_of_the_layer's_initial_state_shifts_along_z_in_PBEsol_eV_per_nm": -0.11, "part of the line that is screening by the other layers, in the continuum model, eV": -0.56}, {"line": "O 1s", "layer": "amorphous SiO₂ between interfaces 3 and 4", "inner_atoms": 16, "of_which_a_hole_counts_in_the_mean": 3, "shift_eV": {"HSE06": 0.05, "r²SCAN": 0.04, "PBEsol": 0.03}, "O 1s binding energy from the valence edge of Si₀.₇₅Ge₀.₂₅, eV": {"HSE06": 532.28, "r²SCAN": 532.57, "PBEsol": 532.7}, "standard_deviation_of_their_initial_state_shifts_in_PBEsol_eV": 0.33, "slope_of_the_layer's_initial_state_shifts_along_z_in_PBEsol_eV_per_nm": -0.11, "part of the line that is screening by the other layers, in the continuum model, eV": -0.55}], "the_same_atoms_in_the_clean_stack": [{"atom": "Si4", "place": "0.4 Å into the Si₀.₇₅Ge₀.₂₅ from interface 4", "bonds_angstrom": {"H114": 1.486, "O110": 1.632, "Ge10": 2.356, "Ge15": 2.364}, "iao_charge": 0.73, "Si 2p shift, eV": {"HSE06": 1.06, "r²SCAN": 1.12, "PBEsol": 0.95}, "parts_of_PBEsol's_shift_eV": {"initial_state": 0.4, "final_state": 0.55}}, {"atom": "O110", "place": "0.1 Å into the amorphous SiO₂ from interface 4", "bonds_angstrom": {"Si4": 1.632, "Si3": 1.632}, "bond_angles_degrees": [145], "iao_charge": -0.9, "O 1s shift, eV": {"HSE06": -1.19, "r²SCAN": -1.17, "PBEsol": -1.14}, "parts_of_PBEsol's_shift_eV": {"initial_state": -0.15, "final_state": -0.99}}], "with_the_defect": [{"charge": "0", "net_spin_moment_mu_B": 1, "hirshfeld_spins_in_dft's_HSE06": {"S290": 0.12}, "Fermi levels at which our DFT code's HSE06 has it lowest of the charges that stayed at the defect, in eV over the valence edge of Si₀.₇₅Ge₀.₂₅ where that layer comes nearest, in a gap of 0.91 eV": [0.0, 0.01], "place": "0.8 Å into the amorphous SiO₂ from interface 4", "new_bonds_angstrom": {"Si4–S290": 1.99}, "atoms_with_a_hole": [{"atom": "S290", "which": "added", "place": "1.6 Å into the amorphous SiO₂ from interface 4", "bonds_angstrom": {"Si4": 1.991}, "iao_charge": -0.56, "S 2p₃/₂ binding energy from the valence edge of Si₀.₇₅Ge₀.₂₅, eV": {"HSE06": 159.49, "r²SCAN": 159.76, "PBEsol": 160.07}}, {"atom": "Si4", "which": "bonded to the added S", "place": "0.1 Å into the Si₀.₇₅Ge₀.₂₅ from interface 4", "bonds_angstrom": {"O110": 1.626, "S290": 1.991, "Ge15": 2.452, "Ge10": 2.459}, "iao_charge": 0.82, "Si 2p shift, eV": {"HSE06": 0.53, "r²SCAN": 0.53, "PBEsol": 0.42}, "parts_of_PBEsol's_shift_eV": {"initial_state": 0.29, "final_state": 0.13}, "change_eV": {"HSE06": -0.53, "r²SCAN": -0.59, "PBEsol": -0.54}, "parts_of_PBEsol's_change_eV": {"initial_state": -0.11, "final_state": -0.43}}, {"atom": "O110", "which": "2.3 Å from the defect's centre", "place": "0.1 Å into the Si₀.₇₅Ge₀.₂₅ from interface 4", "bonds_angstrom": {"Si3": 1.615, "Si4": 1.626}, "bond_angles_degrees": [159], "iao_charge": -0.91, "O 1s shift, eV": {"HSE06": -1.76, "r²SCAN": -1.79, "PBEsol": -1.69}, "parts_of_PBEsol's_shift_eV": {"initial_state": -0.42, "final_state": -1.27}, "change_eV": {"HSE06": -0.57, "r²SCAN": -0.61, "PBEsol": -0.56}, "parts_of_PBEsol's_change_eV": {"initial_state": -0.27, "final_state": -0.29}}], "near_atoms_angstrom": {"S290": [0.42, 0.25, -0.87], "Si4": [-0.42, -0.24, 0.87], "O110": [-1.66, -1.3, 0.82], "Ge15": [1.06, -1.37, 2.47], "Ge10": [-1.6, 1.32, 2.36], "O155": [-2.17, -1.62, -2.28], "O115": [2.67, 2.54, -0.08], "O152": [0.73, 3.35, -1.64], "Si3": [-2.56, -2.58, 1.2], "Si7": [2.71, -2.58, 1.27], "O117": [2.36, -3.23, -0.17], "Si185": [2.32, 2.97, -1.59], "O199": [2.8, 1.81, -2.6], "O113": [-2.75, -3.38, -0.21], "Hf266": [-1.45, -1.18, -4.07], "O177": [3.72, -1.7, -1.88], "O192": [1.02, -1.57, -4.37], "Si19": [-2.94, -0.06, 3.82], "Si20": [-0.16, -2.76, 3.97]}, "PBEsol's initial-state changes of the near atoms' lines, with no hole, eV": {"Si4 2p": -0.11, "O110 1s": -0.27, "Ge15 2p": -0.07, "Ge10 2p": -0.05, "O155 1s": -0.21, "O115 1s": -0.28, "O152 1s": -0.28, "Si3 2p": -0.16, "Si7 2p": -0.03, "O117 1s": -0.12, "Si185 2p": -0.23, "O199 1s": -0.24, "O113 1s": -0.09, "Hf266 4f": 0.0, "O177 1s": -0.15, "O192 1s": -0.18, "Si19 2p": -0.06, "Si20 2p": -0.07}}, {"charge": "−1", "net_spin_moment_mu_B": 0, "Fermi levels at which our DFT code's HSE06 has it lowest of the charges that stayed at the defect, in eV over the valence edge of Si₀.₇₅Ge₀.₂₅ where that layer comes nearest, in a gap of 0.91 eV": [0.02, 0.91], "place": "0.9 Å into the amorphous SiO₂ from interface 4", "new_bonds_angstrom": {"Si4–S290": 2.03}, "atoms_with_a_hole": [{"atom": "S290", "which": "added", "place": "1.8 Å into the amorphous SiO₂ from interface 4", "bonds_angstrom": {"Si4": 2.029}, "iao_charge": -0.66, "S 2p₃/₂ binding energy from the valence edge of Si₀.₇₅Ge₀.₂₅, eV": {"HSE06": 159.69, "r²SCAN": 160.01, "PBEsol": 160.31}}, {"atom": "Si4", "which": "bonded to the added S", "place": "at interface 4", "bonds_angstrom": {"O110": 1.635, "S290": 2.029, "Ge10": 2.429, "Ge15": 2.435}, "iao_charge": 0.83, "Si 2p shift, eV": {"HSE06": 0.71, "r²SCAN": 0.78, "PBEsol": 0.65}, "parts_of_PBEsol's_shift_eV": {"initial_state": 0.21, "final_state": 0.44}, "change_eV": {"HSE06": -0.35, "r²SCAN": -0.34, "PBEsol": -0.3}, "parts_of_PBEsol's_change_eV": {"initial_state": -0.19, "final_state": -0.11}}, {"atom": "O110", "which": "2.2 Å from the defect's centre", "place": "at interface 4", "bonds_angstrom": {"Si3": 1.612, "Si4": 1.635}, "bond_angles_degrees": [158], "iao_charge": -0.91, "O 1s shift, eV": {"HSE06": -1.78, "r²SCAN": -1.73, "PBEsol": -1.63}, "parts_of_PBEsol's_shift_eV": {"initial_state": -0.59, "final_state": -1.04}, "change_eV": {"HSE06": -0.59, "r²SCAN": -0.56, "PBEsol": -0.49}, "parts_of_PBEsol's_change_eV": {"initial_state": -0.44, "final_state": -0.05}}], "near_atoms_angstrom": {"Si4": [-0.36, -0.23, 0.92], "S290": [0.36, 0.22, -0.92], "O110": [-1.59, -1.3, 0.9], "Ge15": [1.14, -1.32, 2.51], "Ge10": [-1.48, 1.34, 2.41], "O155": [-2.12, -1.63, -2.07], "O115": [2.77, 2.56, 0.08], "O152": [0.85, 3.39, -1.49], "Si3": [-2.47, -2.57, 1.36], "Si7": [2.83, -2.56, 1.44], "Si185": [2.43, 3.0, -1.42], "Hf266": [-1.31, -1.11, -3.77], "O199": [2.92, 1.85, -2.44], "O113": [-2.7, -3.41, -0.02], "Si1": [-2.75, 3.09, 1.35], "O177": [3.82, -1.67, -1.73], "O192": [1.18, -1.54, -4.19], "Si19": [-2.81, -0.01, 3.94], "Si20": [-0.02, -2.7, 4.09]}, "PBEsol's initial-state changes of the near atoms' lines, with no hole, eV": {"Si4 2p": -0.19, "O110 1s": -0.44, "Ge15 2p": -0.29, "Ge10 2p": -0.27, "O155 1s": -0.17, "O115 1s": -0.29, "O152 1s": -0.32, "Si3 2p": -0.27, "Si7 2p": -0.25, "Si185 2p": -0.24, "Hf266 4f": 0.06, "O199 1s": -0.26, "O113 1s": -0.09, "Si1 2p": -0.24, "O177 1s": -0.18, "O192 1s": -0.31, "Si19 2p": -0.17, "Si20 2p": -0.19}}], "agreement_of_the_functionals_on_the_changes": {"margin": 0.1, "all methods": {"on_each_atom's_sign": {"agree": 4, "disagree": 0}, "on_each_pair's_order": {"agree": 3, "disagree": 0, "too_close_to_tell": 3}}, "r²SCAN against HSE06": {"on_each_atom's_sign": {"agree": 4, "disagree": 0}, "on_each_pair's_order": {"agree": 3, "disagree": 0, "too_close_to_tell": 3}, "mean_difference": -0.015, "mean_absolute_difference_as_percent_of_the_mean_size": 6.9, "mean_absolute_difference_in_changes_between_atoms_as_percent_of_their_mean_size": 42.1}, "PBEsol against HSE06": {"on_each_atom's_sign": {"agree": 4, "disagree": 0}, "on_each_pair's_order": {"agree": 3, "disagree": 0, "too_close_to_tell": 3}, "mean_difference": 0.0375, "mean_absolute_difference_as_percent_of_the_mean_size": 8.3, "mean_absolute_difference_in_changes_between_atoms_as_percent_of_their_mean_size": 48.7}}, "median minutes for one hole on 32 CPUs, with each functional starting from the last one's orbitals": {"PBEsol": 15.1, "r²SCAN": 11.8, "HSE06": 74.1}, "run_times": ["single points of the ground state in VASP, in PBEsol, then r²SCAN, then HSE06, 3 runs (289 atoms): 5,301 to 11,210 s each on 32 vCPUs (AMD EPYC, Intel Xeon).", "single points with a core hole in VASP, in PBEsol, then r²SCAN, then HSE06, 24 runs (289 atoms): 3,686 to 12,039 s each on 32 vCPUs (AMD EPYC, Intel Xeon).", "single points with a core hole and no empty bands in VASP, from PBEsol's ground state, in PBEsol, then r²SCAN, 3 runs (289 atoms): 1,570 to 3,064 s each on 32 vCPUs (AMD EPYC, Intel Xeon)."]}